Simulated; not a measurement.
{"formula": "KV2SbO8", "space_group": "Pnma", "property": "relaxed structure and formation energy", "method": {"name": "r²SCAN", "program": "dft", "known_error": "On oxides and halides in our tests, it missed measured formation enthalpies by 0.07 eV per atom and volumes by 1% on average. Its competing phases and elements may have used any of our builds. Put on one zero, their energies agreed within 0.13 meV per atom in nine of ten, but about one magnetic run in fifty ended in another state."}, "notes": ["The values with spin–orbit coupling rest on a further run, with no atom moved. All the others leave it out.", "The hull is built from a list of measured and predicted phases of these elements, in the same method. Most of those were relaxed by a learned potential and then loosely by DFT, which in a few left the potential's cell as it was.", "In our tests the cohesive energies of 22 transition metals missed by 0.4 eV per atom on average, and a compound carries its elements' errors in proportion.", "A label such as V1 counts that element's sites, in the structure's order.", "The formation energy is relative to bcc K, bcc V, rhombohedral Sb and O₂ molecules.", "In a chromate or an alkali metal's vanadate, the gap in r²SCAN can be too wide, as four were by 15 to 23% in our tests."], "structure": {"cell": {"a": 14.799, "b": 5.548, "c": 8.6}, "sites": [["K", "4c", 0.118, 0.25, 0.0554], ["V", "4c", 0.2155, 0.25, 0.4845], ["V", "4c", 0.4753, 0.25, 0.791], ["Sb", "4c", 0.3792, 0.25, 0.1793], ["O", "4c", 0.1329, 0.25, 0.3653], ["O", "4c", 0.3175, 0.25, 0.3816], ["O", "4c", 0.3863, 0.25, 0.6849], ["O", "4c", 0.45, 0.25, 0.9861], ["O", "8d", 0.04, 0.5023, 0.7672], ["O", "8d", 0.2072, 0.5087, 0.6011]], "relaxed_in": "r²SCAN", "before_relaxation": {"source": "a measured one from the Crystallography Open Database", "space_group": "Pnma", "cell": {"a": 14.625, "b": 5.563, "c": 8.517}, "sites": [["K", "4c", 0.1188, 0.25, 0.049], ["V", "4c", 0.216, 0.25, 0.492], ["V", "4c", 0.4728, 0.25, 0.7933], ["Sb", "4c", 0.3822, 0.25, 0.1874], ["O", "4c", 0.1357, 0.25, 0.366], ["O", "4c", 0.3204, 0.25, 0.3917], ["O", "4c", 0.3787, 0.25, 0.6993], ["O", "4c", 0.4543, 0.25, 0.9916], ["O", "8d", 0.0357, 0.5029, 0.7745], ["O", "8d", 0.2046, 0.5089, 0.6083]]}}, "values": {"formation_energy_eV_per_atom": -2.254, "energy_above_hull_meV_per_atom": 0, "cohesive_energy_eV_per_atom": 5.21, "band_gap_eV": 3.42, "gap_is_direct": false, "least_direct_gap_eV": 3.48, "density_g_per_cm3": 3.68, "volume_Å3_per_atom": 14.71, "magnetic_order": "none", "formation_energy_with_spin_orbit_eV_per_atom": -2.25, "band_gap_with_spin_orbit_eV": 3.42, "least_direct_gap_with_spin_orbit_eV": 3.48, "dimensions_of_bonding": 3, "is_polar": false, "nearest_neighbours_Å": {"V–O": 1.59, "Sb–O": 1.96, "K–O": 2.67}, "neighbours": {"K": "11 O at 2.67 to 3.29 Å", "V1 and V2": "4 O at 1.59 to 1.77 Å [VO₄ tetrahedron, uneven bonds, angles 105 to 113°]", "Sb": "6 O (2 at 1.96 and 4 at 1.97 Å) [SbO₆ octahedron, angles 86 to 93°]", "O1": "1 V at 1.59 Å and 1 K at 2.67 Å", "O2 and O5": "1 V at 1.75 to 1.77 Å, 1 Sb at 1.96 to 1.97 Å (V–O–Sb 140 to 148°) and 2 K at 3.07 to 3.29 Å", "O3": "1 V at 1.60 Å and 2 K at 2.99 Å", "O4": "1 V at 1.72 Å and 1 Sb at 1.96 Å (V–O–Sb 160°)", "O6": "1 V at 1.76 Å, 1 Sb at 1.97 Å (V–O–Sb 143°) and 1 K at 2.94 Å"}, "shortest_distances_of_other_pairs_Å": {"V–Sb": 3.52, "K–V": 3.65}, "lowest_mixture_of_other_formulas": [{"formula": "K3V5O14", "space_group": "P31m", "share_of_atoms": 0.55, "formation_energy_eV_per_atom": -2.544, "structure_is_from": "the Materials Project"}, {"formula": "VSbO5", "space_group": "C2/c", "share_of_atoms": 0.292, "formation_energy_eV_per_atom": -1.981, "structure_is_from": "Alexandria"}, {"formula": "KSb5O13", "space_group": "P2_1/m", "share_of_atoms": 0.158, "formation_energy_eV_per_atom": -1.573, "structure_is_from": "the Materials Project"}], "energy_above_that_mixture_meV_per_atom": -28}, "measured": ["Measured at an unlisted temperature: a = 14.625 Å, b = 5.563 Å and c = 8.517 Å (Devi and Vidyasagar, Journal of the Chemical Society, Dalton Transactions, 1998; COD 7028138). The relaxed volume is 1.9% larger. In the measured cell, the relaxed fractional coordinates put every atom within 0.17 Å of its measured place."], "notes_on_the_results": {"notes": ["DFT reaches this structure both by itself and after a learned potential has taken the relaxation's first steps. No distortion of lower symmetry was looked for, except any that an order of spins or orbitals brings, so the crystal may be unstable against one.", "Through its 4 O, each V shares corners with 3 Sb. Through its 6 O, Sb shares corners with 6 V. That count leaves out K.", "Another structure of this formula, one from Alexandria in space group C2/m, lies 1 meV per atom below the crystal, which counts as a tie, and its volume is about 8% larger.", "The relaxed crystal is itself among the listed phases, one from the Materials Project, and the Materials Project or the COD lists a sample in its space group.", "No moments survive from a start with parallel spins.", "The band gap is indirect, from the zone-boundary point k = (0, 0, 0.5) to a point near k = (0, 0.47, 0). The least direct gap lies at the zone-boundary point k = (0, 0.5, 0.5). Here k is in the reciprocal axes of the conventional cell."]}, "run_times": {"relaxation_and_ground_state": ["The learned potential PET-OMat, first guess at the structure, which DFT may not use (48 atoms): 19 s on 4 vCPUs (AMD EPYC).", "r²SCAN single point, 3 runs (48 atoms): from 13 s to 23 s (both of those: 12 k-points, spin-polarised) on 16 vCPUs, summing to 56 s.", "r²SCAN single point (48 atoms, 12 k-points): 20 s on 4 vCPUs (AMD EPYC).", "r²SCAN relaxation, 2 runs (48 atoms, 12 k-points): 17 s (6 steps) and 20 s (7 steps) on 16 vCPUs (AMD EPYC).", "r²SCAN single point with band energies, 3 runs (48 atoms, 12 k-points): from 21 s (bands at 17 k-points) to 28 s (bands at 34 k-points) on 16 vCPUs, summing to 76 s.", "r²SCAN+SOC single point with band energies, 2 runs (48 atoms, 12 k-points, bands at 10 k-points): 42 to 44 s each on 16 vCPUs (AMD EPYC).", "Together these used 71 vCPU-minutes."]}}